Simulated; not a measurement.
{"formula": "Hf3Zr4TaN8", "space_group": "R-3m", "property": "optical response and colour of a metal", "method": {"name": "r²SCAN", "program": "dft", "known_error": "In our tests on 21 metals, its reflectance near 633 nm missed the measured one by 4 percentage points in the median, but by 19 to 28 in copper, TiN and AuAl₂, and in an earlier test by 38 in VN."}, "notes": ["The spectrum is that of independent particles, without local fields or spin–orbit coupling. The free electrons' damping isn't calculated, but taken as 0.1 eV. The transitions between bands are smeared by 0.1 eV, and their lifetimes, which would smooth peaks and dips, are left out.", "A reflectance is a flat surface's at normal incidence, and the colour is that of its mirror reflection in daylight. They and ε are means over polarisations. The film is free-standing and has that mean ε, and the sunlight is AM1.5G. The sphere is far smaller than the wavelength, and a value for a range is a mean over photon energy.", "The lowest plasmon is taken as the first energy at which ε₁ rises through zero with an ε₂ under 2, or under 5 if that zero is sharp. The strongest peak of energy loss can lie far higher."], "values": {"unscreened_plasma_energy_of_free_electrons_eV": 7.54, "polarisation_of_plasmon_and_onset": "none, as they are those of the mean ε", "lowest_plasmon_eV": 3.54, "interband_onset_eV": null, "width_of_clear_window_above_plasmon_eV": 0.0, "reflectance_percent": {"450 nm": 81, "550 nm": 90, "633 nm": 93, "650 nm": 93}, "permittivity_at_633_nm": {"ε1": -17, "ε2": 2.7}, "interband_ε2": {"0.5 eV": 93, "0.75 eV": 25, "1 eV": 10, "1.25 eV": 5.2, "1.5 eV": 3.1, "2 eV": 1.9, "3 eV": 1.2, "5 eV": 3.0}, "plasmonic_quality_−ε1/ε2_at_633_nm": 6.3, "colour_CIELAB": {"L*": 96, "a*": -1, "b*": 7, "C*": 7}, "sunlight_absorbed_by_an_opaque_piece_percent": 10, "daylight_through_a_10_nm_film_percent": 56, "width_of_hyperbolic_range_eV": 0.0, "absorption_of_a_small_sphere_in_water_um2_per_um3": {"400 to 700 nm": 58, "700 to 1350 nm": 0.68}, "mean_interband_ε2_from_800_to_2500_nm": 19}, "structure": {"cell": {"a": 6.409, "c": 15.767}, "sites": [["Hf", "9d", 0.5, 0, 0.5], ["Zr", "3a", 0, 0, 0], ["Zr", "9e", 0.5, 0, 0], ["Ta", "3b", 0, 0, 0.5], ["N", "6c", 0, 0, 0.2463], ["N", "18h", 0.1659, 0.8341, 0.5794]], "relaxed_in": "r²SCAN", "starting_structure": "a calculated one from the Alexandria database"}, "ground_state": {"method": "r²SCAN", "program": "dft", "energy_above_hull_meV_per_atom": 84, "magnetic_order": "none"}, "notes_on_the_results": {"notes": ["The free electrons' plasma energy is 7.54 eV (7.5 across c and 7.6 along c). With the transitions between bands, the lowest plasmon lies at 3.54 eV, where the mean ε₁ rises through zero and ε₂, with the free electrons' part, is 1.4. By axis, the lowest plasmons are: 3.55 eV across c and 3.52 eV along c.", "The mean ε₂ of the transitions between bands is already over 1 at 0.3 eV, the lowest energy that is looked at, so no onset is given. It is over 1 at the plasmon, so no clear window, in which it would stay under 1, opens there.", "Between 0.5 and 5 eV, a small sphere of it in water absorbs with its most prominent peak at 2.96 eV, where its cross-section for each volume is 218 μm² per μm³ and ε is −3.4 + 1.4i. The sphere's plasmon needs ε₁ near −3.5 and a small ε₂."]}, "run_times": {"this_property": ["r²SCAN single point with independent-particle optics (16 atoms, 7×7×7 k-mesh, 193 bands, k·p interpolation between the k-points): 8.1 min on 4 vCPUs (Intel Xeon)."]}}